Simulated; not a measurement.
{"formula": "Ge2ON2", "space_group": "Cmc2_1", "property": "refractive index and optical absorption", "method": {"name": "r²SCAN by independent particles, moved to HSE06's gap, without excitons, local fields, phonons or spin–orbit coupling", "program": "our DFT code", "known_error": "In our tests on 54 crystals with direct gaps over 1.2 eV, it missed the refractive index measured below the gap by 3% on average, while Abbe numbers were about a quarter too high, and absorption near the edge was often only half the measured."}, "notes": ["The remaining notes are on the crystal's structure and ground state.", "The gap in r²SCAN is typically 20 to 30% too narrow, by our tests."], "caution": "The crystal's structure or ground state is in some doubt; see the notes after the results.", "values": {"refractive_index_at_long_wavelengths": 1.89, "electronic_permittivity": 3.59, "refractive_index_at_589_nm": 1.93, "refractive_index_at_589_nm_by_polarisation": {"along a": 1.87, "along b": 1.94, "along c": 1.97}, "birefringence_at_long_wavelengths": 0.091, "birefringence_at_589_nm": 0.096, "abbe_number": 39, "onset_of_direct_absorption_at_1_per_μm_eV": 4.69, "onset_above_band_gap_eV": 0.26, "onset_of_direct_absorption_at_10_per_μm_eV": 5.71, "direct_absorption_at_589_nm_per_μm": 0, "efficiency_of_an_ideal_solar_cell_0.5_μm_thick_by_direct_absorption_percent": 0.0}, "measured": ["Measured on Ge2N2O (phase not stated): refractive index 1.8 (film, GeO2 layer nitrided by long ammonia anneal)."], "structure": {"cell": {"a": 9.33, "b": 5.775, "c": 5.124}, "sites": [["Ge", "8b", 0.1751, 0.1542, 0], ["O", "4a", 0, 0.2404, 0.0817], ["N", "8b", 0.2083, 0.1283, 0.6508]], "relaxed_in": "r²SCAN", "starting_structure": "a measured one from the Crystallography Open Database"}, "ground_state": {"method": "r²SCAN", "program": "our DFT code", "energy_above_hull_meV_per_atom": 4, "magnetic_order": "none"}, "notes_on_the_results": {"notes": ["Every transition is moved up by 1.04 eV, which makes the least direct gap 4.56 eV, as in HSE06. The band gap in HSE06 is 4.43 eV, and without phonons nothing is absorbed between the two.", "The transition across r²SCAN's least direct gap, at Γ, is allowed: its Kane energy 2|p|²/m is 1.2 eV, as a mean over polarisations (0.00 along a, 0.00 along b and 3.6 along c).", "Some polarisation reaches 1 per μm at 4.58 eV, and at 5.24 eV all of them do, a spread of 0.66 eV. By axis, it is first reached at 5.24 eV along a, 4.87 eV along b and 4.58 eV along c.", "Up to 12 eV, the mean ε₂, smoothed, has peaks of 3.6 at 7.2 eV, 4.4 at 9.0 eV and 5.4 at 11.3 eV.", "The onsets share the error of HSE06's gap. In our tests on crystals other than halides to which it gave 4 to 6 eV, HSE06 missed 14 measured band gaps by 0.4 eV on average, nearly always too narrow, and 28 edges of absorption by as much, either way.", "The remaining notes are on the crystal's structure and ground state.", "Only estimates put some other structures of this formula higher, so one may still be lower. They rest partly on a stored DFT result in VASP's r²SCAN, shifted by a fit to the scale of our DFT code's r²SCAN, and partly on structures that a learned potential relaxed, and DFT didn't."]}, "run_times": {"this_property": ["Our DFT code, HSE06 single point with band energies (10 atoms, 48 k-points, bands at 2 k-points): 28 s on 16 vCPUs (Intel Xeon).", "Our DFT code, r²SCAN single point with independent-particle optics, 2 runs (10 atoms, 120 k-points): 9 s (1 k-point for the optics, 18 empty bands) and 1.9 min (31 empty bands) on 4 vCPUs (AMD EPYC).", "Together these used 15 vCPU-minutes."]}}